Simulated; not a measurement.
{"formula": "BaCuSi2As3", "space_group": "Pnma", "property": "band gap", "method": {"name": "HSE06, without phonons or spin–orbit coupling, but for the values that name the coupling", "program": "dft", "known_error": "In our tests on 80 compounds of Cu or Ag, HSE06 missed the measured gap by 0.35 eV on average, and was usually too narrow."}, "notes": ["HSE06's band edges were sought on its k-mesh, at points where the ground state's bands lie at or near their edges, and where its own levels pointed to a narrower gap. So a place that symmetry doesn't fix is usually taken from those bands, and is only rough.", "Coordinates of k are in the reciprocal axes of the conventional cell."], "structure": {"cell": {"a": 13.529, "b": 10.498, "c": 4.562}, "sites": [["Ba", "4c", 0.247, 0.25, 0.0009], ["Cu", "4c", 0.0378, 0.25, 0.5584], ["Si", "8d", 0.0151, 0.5604, 0.7886], ["As", "4c", 0.4275, 0.25, 0.5129], ["As", "8d", 0.1325, 0.0513, 0.4984]], "relaxed_in": "r²SCAN", "starting_structure": "a calculated one from the Open Quantum Materials Database"}, "values": {"band_gap_eV": 1.13, "gap_type": "indirect", "valence_top_at": "near k = (0.11, 0, 0.38)", "conduction_bottom_at": "Γ", "least_direct_gap_eV": 1.4, "least_direct_gap_at": "Γ", "band_gap_with_spin_orbit_eV": 1.13}, "ground_state": {"method": "r²SCAN", "program": "dft", "energy_above_hull_meV_per_atom": 2, "band_gap_eV": 0.82, "magnetic_order": "none"}, "notes_on_the_results": {"notes": ["Spin–orbit coupling doesn't change the gap in r²SCAN on this structure, and so is taken not to change HSE06's."]}, "run_times": {"this_property": ["HSE06 single point with band energies (28 atoms, 20 k-points, bands at 6 k-points): 66 s on 32 vCPUs (Intel Xeon).", "r²SCAN+SOC single point with band energies (28 atoms, 30 k-points, with a search for the band edges over many further k-points): 2.0 min on 16 vCPUs (Intel Xeon).", "Together these used 67 vCPU-minutes.", "Of these, the runs added for a study of the band edges with spin–orbit coupling (methods run: r²SCAN+SOC) used 32 vCPU-minutes.", "A calculation may also rest on runs that weren't added for it."]}}